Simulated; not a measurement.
{"formula": "SmVO4", "space_group": "I4_1/amd", "property": "band gap under pressure", "method": {"name": "r²SCAN, from cells of slightly less and more volume with the shape and atoms relaxed, at 0 K", "program": "our DFT code", "known_error": "In our tests of r²SCAN on nine mostly stiff crystals without moments, the gap's dE/d ln V was on average 1.0 eV from the measured one and its dE/dP 7 meV per GPa, though a soft crystal's error per GPa can be many times that; none of those tests used our PAW files with 4f in the core."}, "notes": ["With 4f held in the core, the band edges are those of the other electrons, and the real crystal may have a 4f level between them.", "The remaining notes are on the crystal's structure and ground state.", "Sm is calculated as trivalent, with its 4f electrons held in the core, so their moment and levels are left out. Its PAW file is pslibrary's, regenerated with an added f projector that was set by agreement with VASP.", "Sm's empty 4f level may really lie below the conduction band, and narrow the gap.", "The gap in r²SCAN is usually too narrow, unless a real 4f level lies inside it."], "values": {"gap_slope_with_pressure_meV_per_GPa": 8.2, "gap_slope_with_log_volume_eV": -1.07, "least_direct_gap_slope_with_log_volume_eV": -1.07, "hydrostatic_bulk_modulus_GPa": 132}, "measured": ["The measured bulk modulus is 129 GPa, at room temperature, by x-ray diffraction under pressure (quoted by Errandonea and Garg, arXiv:1805.12418, 2018).", "A bulk modulus that is fitted to volumes under pressure depends on how fast the fit lets it rise with pressure, and can be off by several per cent. At room temperature it also tends to lie below its value at 0 K.", "Measured: bulk modulus 129 GPa (powder, high-pressure X-ray diffraction in methanol-ethanol-water)."], "structure": {"origin_choice": 2, "cell": {"a": 7.271, "c": 6.369}, "sites": [["Sm", "4a", 0, 0.75, 0.125], ["V", "4b", 0, 0.25, 0.375], ["O", "16h", 0, 0.069, 0.204]], "relaxed_in": "r²SCAN", "starting_structure": "a measured one from the Crystallography Open Database"}, "ground_state": {"method": "r²SCAN", "program": "our DFT code", "energy_above_hull_meV_per_atom": 0, "band_gap_eV": 3.36, "magnetic_order_without_4f_moments": "none"}, "notes_on_the_results": {"notes": ["With 2% less and more volume (steps of 0.02 in ln V), and the shape and atoms relaxed, the pressure changes by +2.78 and −2.49 GPa, which is a bulk modulus of 132 GPa. Each 1% of volume changes a by 0.40% and c by 0.20%.", "The r²SCAN gap changes by +22 meV when squeezed and by −21 meV when stretched, so dE/d ln V is −1.07 eV and dE/dP is 8.2 meV per GPa.", "The gap stays direct, so the least direct gap has nearly the same slope."]}, "run_times": {"this_property": ["Our DFT code, r²SCAN relaxation in a fixed cell, 5 runs (12 atoms, 6×6×6 k-mesh): from 7 s (1 step) to 11 s (4 steps) on 16 vCPUs (AMD EPYC), summing to 46 s.", "Our DFT code, r²SCAN single point with band energies, 3 runs (12 atoms, 4×4×4 k-mesh, bands at 38 k-points): 7 s each on 4 vCPUs (AMD EPYC), summing to 21 s.", "Together these used 14 vCPU-minutes."]}}